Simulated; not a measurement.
{"formula": "PbHgNpBr6", "space_group": "P-31c", "property": "effective masses", "method": {"name": "r²SCAN+rVV10 without spin–orbit coupling or phonons, as the bare bands' conductivity masses, averaged over each edge's carriers at 300 K", "program": "The DFT code and BoltzTraP2 26.3.1", "known_error": "We have no test on magnets or on bands as narrow as its electrons', whose masses depend strongly on the functional, and whose real carriers often hop as small polarons."}, "notes": ["A carrier's mass is the harmonic mean over directions.", "The distance to the next band is the least at one k-point, among the states within 0.1 eV of the edge.", "The moments are held in their order, which a real crystal may have lost at 300 K. Another order, even of nearly the same energy, can halve or double a heavy mass.", "Values are capped at 50 mₑ. A heavier mass is only rough, and the interpolation's noise can make it far too light.", "In reality an actinide's 5f bands are much changed by spin–orbit coupling and by correlation, which are left out, so the figures for any edge that is made of them are only a rough guide.", "The remaining notes are on the crystal's structure and ground state.", "A partly filled 5f shell has several states in r²SCAN, and a calculation can end in one that is up to 0.1 eV per atom above the lowest, with another gap and another ranking of the magnetic orders.", "The ground state's moments on neptunium are the spins alone, without the orbital moments that spin–orbit coupling brings. The real moments on neptunium, and their order, may be quite different, or they may vanish.", "r²SCAN puts the filled 5f levels of neptunium too high and the empty ones too low, so the real gap may be much wider than r²SCAN's, as it was by 1.5 to 2 eV in our tests of three dioxides.", "r²SCAN+rVV10 can choose the wrong magnetic order, or give one to a crystal that really has none."], "caution": "Some of these results are doubtful; see the notes after them.", "structure": {"cell": {"a": 7.612, "c": 14.004}, "sites": [["Pb", "2c", "1/3", "2/3", 0.25], ["Hg", "2b", 0, 0, 0], ["Np", "2d", "2/3", "1/3", 0.25], ["Br", "12i", 0.0243, 0.3849, 0.6339]], "relaxed_in": "r²SCAN+rVV10", "starting_structure": "a calculated one from the Alexandria database"}, "values": {"electron_mass_mₑ": "over 50", "electron_masses_by_direction_mₑ": {"in the ab plane": 43, "along c": "over 50"}, "electron_density_of_states_mass_mₑ": 21, "effective_density_of_conduction_states_at_300_K_per_cm3": 2.4e+21, "conduction_bottom_at": "L", "distance_to_the_next_conduction_band_of_its_spin_eV": 0.0, "hole_mass_mₑ": 2.0, "hole_masses_by_direction_mₑ": {"in the ab plane": 1.7, "along c": 3.1}, "hole_density_of_states_mass_mₑ": 1.8, "effective_density_of_valence_states_at_300_K_per_cm3": 5.8e+19, "valence_top_at": "A", "distance_to_the_next_valence_band_of_its_spin_eV": 0.01}, "ground_state": {"method": "r²SCAN+rVV10", "program": "dft", "energy_above_hull_meV_per_atom": 154, "magnetic_order": "antiferromagnetic", "kind_of_order_is_decided_in_this_method": false}, "notes_on_the_results": {"notes": ["Electrons, whose edge lies at L: 42.8 mₑ in the ab plane and 2700 along c, with a harmonic mean of 64. Their density-of-states mass, with all bands and valleys, is 21.0 mₑ. At the edge's own wavevector, the next band of its spin lies 0.04 eV higher. Among the states within 0.1 eV of the edge, that vertical distance falls to zero.", "The gap of these bands, 0.54 eV, is well under HSE06's, 1.13, so their edges may be other states than the real ones, or have other shapes.", "The remaining notes are on the crystal's structure and ground state.", "The crystal's relaxation moved far from the starting structure.", "The crystal's strongest bonds, judged by their lengths, formed layers before its relaxation, and now form a three-dimensional network.", "The magnetic order is undecided, since the lowest states are too close to rank with confidence. The spins lie 7.6 Å or more apart and hardly couple, so they would be paramagnetic at all but the lowest temperatures.", "The gap depends on the order: in r²SCAN+rVV10 and on the same k-points, another state, with a net moment of 3.0 μB per formula unit, has a gap that is 0.06 eV narrower."]}, "run_times": {"this_property": ["r²SCAN+rVV10 single point with band energies, 5 runs (18 atoms, 75 k-points, spin-polarised): from 49 s (bands at 12 k-points) to 11 min (bands at 320 k-points) on 16 vCPUs, summing to 24 min.", "BoltzTraP2, band interpolation and Boltzmann transport (18 atoms, 12 bands, 118 irreducible k-points): 3 s on 4 vCPUs (Intel Xeon).", "Together these used 6.5 vCPU-hours."]}}